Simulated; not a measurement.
{"formula": "Ac6OsO12", "space_group": "R-3", "property": "phonon spectrum", "method": {"name": "harmonic phonons by finite displacements in r²SCAN", "program": "The DFT code for the forces and phonopy 4.13 for the interpolation, with our own scripts for the force constants and sums", "known_error": "In our tests of r²SCAN on magnetic insulators, mostly with a U, the highest optical frequency at Γ, without any longitudinal shift, was typically 1% from the measured one and at worst 35% (17 crystals), and the entropy, which lacks the spins' part, up to 22% too low (4)."}, "notes": ["The force constants are from frozen waves at 8 distinct wavevectors, on a superlattice that is at least 14 Å across.", "Its magnetic state has less symmetry than its space group, as has any distortion that comes with it, which can split modes, and where it makes two kinds of one named point, the softer is listed.", "The LO–TO splitting is from Born charges and ε∞ found by perturbation theory with PBEsol+U, on the crystal as relaxed in PBEsol+U, with a U of 2.5 eV on Os, so the longitudinal modes and the highest frequency are less sure than the rest.", "The sums over the modes are given whether or not the crystal survives to each temperature, and leave out anharmonicity, thermal expansion and the spins' part.", "An instability between the calculated wavevectors could be missed, as could a weak one to a uniform strain.", "The Debye temperature is that of a Debye spectrum with the same mean frequency, and can lie far from the usual one, which rests on the sound waves.", "The dispersion's lines are in the reciprocal axes of the conventional cell, and run from Γ up to the wave that doubles the primitive cell. A point with * is interpolated, which is least sure for the lowest branches, and can make a real mode imaginary. At ζ = 0 the longitudinal modes have their shift for that direction. The moments make some equivalent directions unlike. Each line is only one of those, and its indices don't say which.", "Wavevectors q are in the reciprocal axes of the conventional cell. After ≡ comes the shortest equivalent one.", "The vibrations are calculated without spin–orbit coupling, which can shift them with such heavy atoms.", "The remaining notes are on the crystal's structure and ground state.", "The magnetic orders were compared without spin–orbit coupling, which is strong on Os, and can change which is lowest.", "r²SCAN can choose the wrong magnetic order, or give one to a crystal that really has none."], "caution": "The crystal's structure or ground state is in some doubt; see the notes after the results.", "values": {"has_imaginary_modes": false, "highest_frequency_cm-1": 691, "optical_frequencies_at_gamma_cm-1": [64, 65, 75, 83, 87, 90, 90, 99, 100, 104, 105, 117, 133, 135, 138, 145, 154, 156, 174, 178, 180, 228, 235, 263, 266, 272, 283, 283, 287, 288, 301, 308, 308, 313, 326, 339, 342, 346, 349, 358, 363, 391, 403, 422, 448, 464, 474, 479, 495, 516, 522, 540, 554, 691], "frequencies_at_zone_boundary_cm-1": {"q = (1/2, 0, 1/2)": [47, 50, 52, 54, 65, 71, 73, 91, 92, 94, 95, 101, 105, 105, 113, 114, 135, 141, 143, 155, 164, 167, 174, 180, 222, 240, 257, 263, 272, 281, 282, 284, 296, 307, 309, 322, 327, 338, 339, 350, 354, 360, 380, 393, 400, 406, 437, 452, 462, 484, 493, 508, 529, 533, 557, 569, 686], "q = (0, 1/2, 1)": [49, 53, 57, 65, 72, 74, 80, 83, 88, 91, 98, 99, 102, 106, 113, 119, 120, 136, 145, 153, 161, 164, 165, 179, 237, 243, 258, 266, 270, 271, 281, 281, 290, 297, 317, 324, 324, 339, 343, 345, 348, 364, 370, 398, 399, 412, 439, 448, 454, 480, 485, 520, 526, 542, 547, 598, 678], "q = (0, 0, 3/2) ≡ (0, 1, 1/2)": [58, 59, 68, 72, 74, 81, 82, 84, 89, 92, 94, 96, 98, 99, 103, 109, 123, 137, 151, 153, 156, 163, 166, 170, 225, 241, 257, 268, 270, 273, 276, 280, 291, 308, 312, 326, 331, 337, 341, 343, 345, 357, 359, 389, 427, 429, 441, 452, 456, 457, 467, 515, 531, 541, 573, 601, 664]}, "dispersion_cm-1": {"(ζ, 0, 0)": {"ζ = 0": [0, 0, 0, 64, 65, 75, 83, 87, 90, 90, 99, 100, 104, 117, 123, 133, 138, 139, 145, 154, 157, 174, 178, 180, 228, 235, 263, 266, 275, 283, 283, 287, 297, 301, 308, 308, 326, 339, 340, 344, 349, 358, 363, 391, 403, 422, 422, 464, 465, 474, 489, 504, 520, 540, 554, 572, 691], "ζ = 3/4*": [50, 53, 60, 63, 69, 71, 78, 82, 88, 95, 98, 99, 104, 106, 115, 120, 124, 130, 150, 154, 160, 161, 172, 174, 239, 246, 256, 258, 273, 275, 278, 285, 300, 307, 308, 323, 328, 335, 338, 344, 348, 356, 373, 390, 402, 419, 437, 452, 463, 469, 487, 518, 524, 526, 577, 583, 677], "ζ = 3/2": [51, 53, 57, 65, 71, 74, 77, 85, 87, 91, 98, 99, 102, 108, 112, 120, 121, 135, 148, 155, 158, 165, 168, 179, 233, 248, 255, 261, 265, 274, 280, 283, 293, 298, 311, 315, 333, 341, 342, 348, 351, 361, 364, 394, 396, 413, 445, 446, 453, 460, 487, 515, 526, 539, 552, 618, 666]}, "(ζ, ζ, 0)": {"ζ = 0": [0, 0, 0, 64, 65, 75, 83, 88, 90, 90, 99, 100, 104, 117, 123, 133, 138, 138, 145, 154, 157, 174, 178, 180, 228, 236, 263, 266, 272, 283, 283, 287, 297, 301, 308, 310, 326, 339, 339, 345, 349, 358, 362, 391, 403, 421, 422, 464, 472, 474, 486, 501, 522, 540, 554, 571, 691], "ζ = 1/3*": [41, 43, 61, 63, 70, 79, 80, 83, 87, 90, 94, 101, 101, 106, 115, 121, 124, 140, 149, 151, 162, 165, 170, 178, 236, 243, 258, 262, 266, 276, 280, 284, 290, 300, 311, 323, 328, 337, 341, 345, 351, 357, 382, 390, 401, 408, 433, 452, 459, 475, 489, 518, 521, 544, 547, 590, 684], "ζ = 1/2": [49, 53, 57, 65, 72, 74, 80, 83, 88, 91, 98, 99, 102, 106, 113, 119, 120, 136, 145, 153, 161, 164, 165, 179, 237, 243, 258, 266, 270, 271, 281, 281, 290, 297, 317, 324, 324, 339, 343, 345, 348, 364, 370, 398, 399, 412, 439, 448, 454, 480, 485, 520, 526, 542, 547, 598, 678]}, "(0, 0, ζ)": {"ζ = 0": [0, 0, 0, 64, 65, 75, 83, 87, 90, 90, 99, 100, 104, 105, 129, 133, 136, 138, 146, 154, 157, 174, 178, 180, 231, 237, 266, 270, 283, 283, 286, 287, 301, 308, 308, 313, 320, 332, 339, 346, 349, 358, 360, 373, 403, 422, 447, 461, 464, 474, 479, 500, 522, 540, 554, 563, 691], "ζ = 3/4*": [45, 46, 61, 62, 67, 68, 71, 74, 92, 94, 102, 104, 108, 110, 113, 124, 126, 129, 152, 155, 157, 165, 168, 176, 237, 243, 259, 266, 269, 275, 285, 288, 306, 309, 316, 324, 327, 331, 340, 345, 352, 357, 360, 372, 403, 422, 442, 446, 464, 477, 483, 514, 519, 535, 570, 589, 673], "ζ = 3/2": [58, 59, 68, 72, 74, 81, 82, 84, 89, 92, 94, 96, 98, 99, 103, 109, 123, 137, 151, 153, 156, 163, 166, 170, 225, 241, 257, 268, 270, 273, 276, 280, 291, 308, 312, 326, 331, 337, 341, 343, 345, 357, 359, 389, 427, 429, 441, 452, 456, 457, 467, 515, 531, 541, 573, 601, 664]}}, "density_of_states": {"bin_width_cm-1": 40, "percent_of_modes": [1, 11, 15, 8, 6, 2, 9, 9, 12, 4, 4, 6, 4, 4, 2, 1, 1, 1]}, "mean_frequency_cm-1": 268, "mean_frequency_by_element_cm-1": {"Ac": 106, "Os": 182, "O": 356}, "debye_temperature_of_the_mean_frequency_K": 514, "widest_gap_cm-1": 46, "branch_groups": [{"branches": 24, "range_cm-1": [0, 180], "kinetic_energy_percent": {"Ac": 73, "O": 18}}, {"branches": 32, "range_cm-1": [222, 618], "kinetic_energy_percent": {"O": 96}}, {"branches": 1, "range_cm-1": [664, 691], "kinetic_energy_percent": {"O": 100}}], "zero_point_energy_meV_per_atom": 49.8, "vibrational_free_energy_meV_per_atom": {"50 K": 49, "100 K": 46, "200 K": 32, "298 K": 9, "600 K": -101, "1000 K": -304}, "vibrational_entropy_J_per_K_mol_atoms": {"50 K": 3.0, "100 K": 8.5, "200 K": 18.6, "298 K": 26.5, "600 K": 42.3, "1000 K": 54.7}, "isochoric_heat_capacity_J_per_K_mol_atoms": {"50 K": 5.4, "100 K": 11.0, "200 K": 18.0, "298 K": 21.1, "600 K": 23.8, "1000 K": 24.5}, "isochoric_specific_heat_at_298_K_J_per_g_K": 0.23, "mean_on_site_force_constant_N_per_m": {"Ac": 193, "Os": 576, "O": 136}, "rms_displacement_along_one_axis_at_298_K_Å": {"Ac": 0.074, "Os": 0.064, "O": 0.093}, "rms_displacement_along_one_axis_at_0_K_Å": {"Ac": 0.029, "Os": 0.027, "O": 0.06}, "rms_displacement_by_axis_at_298_K_Å": {"Ac": {"c": 0.072, "perpendicular to c": 0.075}, "Os": {"c": 0.061, "perpendicular to c": 0.065}, "O": {"c": 0.091, "perpendicular to c": 0.094}}}, "structure": {"cell": {"a": 10.643, "c": 10.233}, "sites": [["Ac", "18f", 0.0496, 0.2554, 0.6513], ["Os", "3a", 0, 0, 0], ["O", "18f", 0.04, 0.1709, 0.8966], ["O", "18f", 0.0404, 0.229, 0.4064]], "relaxed_in": "r²SCAN", "starting_structure": "a calculated one from the Alexandria database"}, "ground_state": {"method": "r²SCAN", "program": "dft", "energy_above_hull_meV_per_atom": 12, "magnetic_order": "ferromagnetic", "kind_of_order_is_decided_in_this_method": false}, "notes_on_the_results": {"notes": ["The optical frequencies at Γ are without the shift of the longitudinal modes, which takes none above the highest.", "The zone's boundary is listed only where a wave doubles the cell. The softest mode there has 95% of its kinetic energy on Ac, and moves the atoms mostly perpendicular to c. Ac moves furthest.", "The forces are those of its calculated ferromagnetic order at 0 K.", "The remaining notes are on the crystal's structure and ground state.", "The magnetic order is undecided, since the lowest states are too close to rank with confidence. The spins lie 7.0 Å or more apart and hardly couple, so they would be paramagnetic at all but the lowest temperatures.", "A distortion to a lower symmetry strains the crystal by up to 0.4% and shifts atoms by up to 0.06 Å, which is averaged out in the structure that is given.", "Without a U, the gap in r²SCAN of a compound with moments on an open d shell can be several times too narrow."]}, "run_times": {"this_property": ["r²SCAN single point, 271 runs (spin-polarised): from 2.8 min (19 atoms, 192 k-points) to 31 min (38 atoms, 96 k-points) on 16 vCPUs, summing to 63 h.", "PBEsol+U single point, 10 runs (19 atoms, spin-polarised): from 34 s (18 k-points, light settings) to 2.4 min (36 k-points) on 4 vCPUs (Intel Xeon), summing to 14 min.", "PBEsol+U single point (19 atoms, 128 k-points, spin-polarised): 1.8 min on 16 vCPUs (Intel Xeon).", "PBEsol+U search for the lowest filling of the orbitals, 2 runs (19 atoms, spin-polarised, light settings): 28 s (12 k-points) and 3.9 min (8 k-points) on 4 vCPUs (Intel Xeon).", "PBEsol+U relaxation, 2 runs (19 atoms, spin-polarised): 2.9 min (128 k-points, 2 steps) and 6.6 min (60 k-points, 12 steps) on 16 vCPUs (Intel Xeon).", "PBEsol+U single point with band energies, 3 runs (19 atoms, 128 k-points, spin-polarised): from 80 s (bands at 66 k-points) to 3.5 min (bands at 246 k-points) on 16 vCPUs (Intel Xeon), summing to 6.3 min.", "PBEsol+U DFPT permittivity and Born charges with their ground state (19 atoms, 128 k-points, 128-point k-mesh for the field's response in a reduced basis, spin-polarised): 12 min on 32 vCPUs (Intel Xeon).", "phonopy, phonon spectrum and thermal properties from given force constants (19 atoms): 8 s on 4 vCPUs (AMD EPYC).", "phonopy, phonon density of states from given force constants (19 atoms): 4 s on 4 vCPUs (AMD EPYC).", "phonopy, phonon dispersion from given force constants (19 atoms): 2 s on 4 vCPUs (AMD EPYC).", "Together these used 1017 vCPU-hours."]}}